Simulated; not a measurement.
{"material": "amorphous InGaZnO₄", "defect": "P in place of O", "method": "These results are calculated by density functional theory, in the hybrid HSE06 unless a key names another functional. The film is modelled by 6 periodic cells, with no surface, which were chosen from 8 for a low energy and a wide gap. First the learned potential PET-MAD-S 1.6 quenched them from the melt at about 60 K/ps, with springs to keep hot anions from pairing. r²SCAN then aged each by keeping whichever of over 100 local disturbances lowered it, and r²SCAN+rVV10 relaxed it to zero stress. Plain r²SCAN then relaxed its atoms once more. Each site is a random O atom of a cell. The film only relaxes about the defect, and isn't melted or annealed with it, so an impurity that was there during growth may be bonded otherwise. Our plane-wave PAW DFT code relaxed each charge at fixed volume and spin, first in r²SCAN (500 eV) from distorted starts and from the neighbouring charges' structures, and then in HSE06 (450 eV) from the best of those, at the k-point (¼, ¼, ¼), with Γ too for the band edges. Spin–orbit coupling and zero-point motion are left out. Charged cells have Kumagai and Oba's correction, and vertical levels that of Gake et al., both in our own code, with the film's dielectric constants from perturbation theory in r²SCAN, at Γ in one to three of its cells.", "known_error": "In our tests, mostly on vacancies, H and main-group guests in oxides and nitrides, a site's thermodynamic level in HSE06 moved by 0.05 eV in VASP at the same structures (root mean square), by 0.2 in a cell four times as large, and by 0.2 with 60% more starts, which moved a mean of six sites by 0.1. Most hardly moved, and a few by 1 eV or more. Those starts moved HSE06's vertical levels by 0.4 eV, and formation energies in both HSE06 and r²SCAN by 0.2, apart from two sites in Si₃N₄. Where we compared them, HSE06's gaps of such cells lay from about 1.5 eV under measured ones (SiO₂ and AlN) to about 1 over (Nb₂O₅), so whether a level near an edge is in a real film's gap isn't settled.", "check_against_measurements": "In HSE06, eleven vertical levels in amorphous oxides were 0.9 eV from measured absorption, photoemission and detrapping energies (root mean square), which misses our bar of 0.6, though an absorption also has the attraction that these leave out. The error in a change was 1.2 eV, against 2.1 for predicting none. HSE06's thermodynamic levels in two silicate glasses failed against redox potentials in melts: under 80% of pairs were in order, and changes were worse than predicting none. A melt compensates each charge and these cells don't, and the errors follow the defect's charge, by about 1 eV for each unit.", "definitions": "A level is the Fermi level at which two relaxed charges are equal in energy, whatever barrier lies between them. A vertical level keeps the atoms of its first charge, and has no attraction between electron and hole. Each method's edges are its own highest filled and lowest empty levels of the same cell with nothing added. They can be tail states, and they and the film's own traps can lie on the miscoordinated atoms that a fast quench leaves. U is the level at which a charge gains an electron less that at which it loses one. It is given only at sites where every carrier is on or beside the defect, so its mean needn't be the difference of the mean levels. A carrier counts as spread if under about half of it lies in a sphere of 15 atoms' volume. So small a cell can't hold a shallow, hydrogen-like state. A state with no unpaired electron is spin-restricted. Each method has its own state of each charge, which is the lowest that it found, except that one with a spread carrier has to be 0.7 eV lower to count, and one with a carrier trapped elsewhere 0.5 eV. Charges that weren't tried can be lower, as the film itself can trap further carriers. A bond is any contact within 0.45 Å of the covalent radii's sum that no third atom bridges at over 80°. Formation energies have the Fermi level at the method's own valence edge, and exchange atoms with black P and O₂ molecules. They leave out what the glass itself gained, where undoing the defect shows a gain. An atom's spin or share is that in its Voronoi cell.", "charges_tried": ["+1", "0", "−1"], "site": "5 of 6", "place_angstrom": [2.16, 9.14, 2.52], "bonds_of_the_O_that_was_there_in_r2scan": "Ga at 1.87, Zn at 2.02, Ga at 2.11, In at 2.20 Å", "the_host_cells_atoms_by_number_of_bonds_in_r2scan": {"Ga": {"4": 8, "5": 6, "6": 1}, "In": {"5": 9, "6": 6}, "O": {"3": 26, "4": 33, "5": 1}, "Zn": {"4": 9, "5": 6}}, "structure_before_relaxing_made_from_the_r2scan_host": {"lattice_angstrom": [[10.6, -0.059, 0.395], [-0.066, 11.175, 0.141], [0.393, 0.138, 10.858]], "positions_angstrom": {"Ga1": [1.38, 1.58, 4.5], "Ga2": [7.53, 7.0, 7.79], "Ga3": [9.62, 3.79, 11.62], "Ga4": [6.83, 8.03, 1.94], "Ga5": [9.24, 5.79, 5.77], "Ga6": [1.79, 3.6, 10.09], "Ga7": [7.7, 9.01, 9.91], "Ga8": [8.9, 9.95, 2.84], "Ga9": [10.63, 9.94, 10.48], "Ga10": [6.16, 10.02, 4.34], "Ga11": [10.18, 0.3, 7.82], "Ga12": [4.55, 5.73, 8.02], "Ga13": [0.6, 0.94, 1.08], "Ga14": [3.79, 7.86, 2.95], "Ga15": [2.96, 10.73, 3.1], "In16": [4.74, 8.88, 8.29], "In17": [4.04, 1.18, 6.01], "In18": [5.61, 6.95, 5.17], "In19": [6.97, 5.19, 2.85], "In20": [2.23, 6.42, 6.03], "In21": [8.05, 1.34, 9.71], "In22": [6.56, 4.03, 5.97], "In23": [4.73, 2.64, 8.94], "In24": [10.04, 5.07, 8.82], "In25": [2.7, 0.05, 8.93], "In26": [8.59, 1.82, 3.44], "In27": [10.65, 8.45, 7.77], "In28": [0.81, 7.82, 3.64], "In29": [9.82, 7.12, 0.9], "In30": [0.23, 4.5, 3.02], "O31": [0.6, 2.84, 11.37], "O32": [8.21, 6.08, 9.19], "O33": [2.21, 4.14, 2.46], "O34": [0.51, 6.43, 2.05], "O35": [2.48, 11.25, 4.87], "O36": [0.88, 3.6, 8.49], "O37": [1.32, 8.24, 10.39], "O38": [10.33, 5.34, 10.89], "O39": [8.12, 6.76, 2.06], "O40": [5.58, 7.15, 3.04], "O41": [2.74, 2.77, 5.14], "O42": [0.54, 1.57, 6.31], "O43": [2.83, 6.67, 3.99], "O44": [5.39, 4.55, 9.18], "O45": [3.86, 10.44, 7.25], "O46": [8.47, 1.33, 7.61], "O47": [1.84, 1.09, 2.49], "O48": [6.68, 8.7, 5.5], "O49": [3.15, 2.37, 10.46], "O50": [8.86, 3.96, 2.55], "O51": [7.97, 11.05, 4.67], "O52": [1.2, -0.35, -0.07], "O53": [6.78, 8.56, 8.34], "O54": [3.13, 1.77, 7.86], "O55": [9.65, 8.81, 4.06], "O56": [5.58, 0.54, 4.77], "O57": [8.51, 3.34, 10.25], "O58": [6.19, 5.92, 7.02], "O59": [5.65, 2.38, 6.96], "O60": [4.06, 10.01, 10.06], "O61": [4.07, 7.58, 6.56], "O62": [4.29, 9.35, 4.07], "O63": [10.51, 2.56, 4.36], "O64": [3.48, 7.29, 1.2], "O65": [7.12, 10.67, 10.28], "O66": [7.86, 2.65, 5.19], "O67": [10.95, 5.73, 5.14], "O68": [5.98, 4.92, 0.96], "O69": [9.68, 0.44, 2.34], "O70": [9.35, 9.18, 1.2], "O71": [4.34, 11.2, 1.99], "O72": [1.4, 8.38, 5.66], "O73": [4.21, 7.08, 9.25], "O74": [0.95, 6.62, 7.83], "O75": [9.0, 7.33, 6.73], "O76": [7.11, 1.85, 1.99], "O77": [5.32, 4.84, 4.45], "O78": [6.61, 8.07, 11.09], "O79": [1.01, 10.21, 8.31], "O80": [9.51, 10.02, 7.08], "O81": [9.87, 11.61, 9.85], "O82": [7.02, 9.69, 2.68], "O83": [9.47, 8.56, 9.65], "O84": [2.6, 5.19, 10.42], "O85": [4.55, 2.83, 2.53], "O86": [6.02, 1.85, 10.33], "O87": [9.13, 4.42, 7.02], "O88": [7.72, 5.6, 4.8], "O89": [3.25, 4.88, 7.04], "Zn90": [2.38, 8.95, 0.52], "Zn91": [7.26, 0.97, 6.08], "Zn92": [7.14, 4.77, 10.0], "Zn93": [3.66, 4.05, 3.83], "Zn94": [3.07, 9.4, 5.75], "Zn95": [8.57, 9.28, 5.63], "Zn96": [1.99, 3.18, 6.99], "Zn97": [5.28, 6.62, 10.97], "Zn98": [5.12, -0.26, 0.12], "Zn99": [5.55, 1.21, 2.92], "Zn100": [2.28, 5.76, 1.36], "Zn101": [5.82, 2.95, 1.01], "Zn102": [2.97, 2.49, 1.53], "Zn103": [9.54, 2.65, 6.36], "Zn104": [2.14, 6.77, 9.43], "P105": [2.16, 9.14, 2.52]}}, "gap_in_hse06_ev": 2.5, "gap_in_r2scan_ev": 1.34, "levels": [{"charges": "+1/0", "above_valence_edge_in_hse06_ev": 2.84, "below_conduction_edge_in_hse06_ev": -0.34, "above_valence_edge_in_r2scan_ev": 1.75, "notes_on_hse06": ["Here it lies above the conduction edge, so charge 0 is at best metastable."]}, {"charges": "0/−1", "above_valence_edge_in_hse06_ev": 1.8, "below_conduction_edge_in_hse06_ev": 0.71, "above_valence_edge_in_r2scan_ev": 1.03}, {"charges": "+1/−1", "above_valence_edge_in_hse06_ev": 2.32, "below_conduction_edge_in_hse06_ev": 0.18, "above_valence_edge_in_r2scan_ev": 1.39}], "vertical_levels": [{"from_charge": "0", "to_charge": "+1", "above_valence_edge_in_hse06_ev": 0.25, "below_conduction_edge_in_hse06_ev": 2.25}, {"from_charge": "0", "to_charge": "−1", "above_valence_edge_in_hse06_ev": 2.83, "below_conduction_edge_in_hse06_ev": -0.32, "notes_on_hse06": ["Here it lies within the conduction band."]}, {"from_charge": "−1", "to_charge": "0", "above_valence_edge_in_hse06_ev": 0.86, "below_conduction_edge_in_hse06_ev": 1.64}], "u_by_charge_in_hse06_ev": {"0": -1.04}, "states_in_hse06": [{"charge": "+1", "unpaired_electrons": 0, "carriers": "on or beside the defect", "lowest_of_the_charges_tried_at_fermi_levels": "below 2.32 eV", "formation_energy_in_r2scan_ev": 3.66, "correction_included_in_hse06_ev": 0.2, "bonds_of_the_added_P": "O at 1.70, Zn at 2.30, Ga at 2.32, In at 2.43 Å", "new_bonds_between_anions": ["O70–P105 at 1.70 Å"], "unpaired_electrons_tried_in_either_method": [0, 2], "starts": {"HSE06": 1, "r²SCAN": 15}, "largest_force_ev_per_angstrom": 0.035, "relaxed_positions_of_atoms_that_moved_over_0.15_angstrom": {"Ga7": [7.59, 9.08, 10.0], "Ga8": [9.06, 10.02, 3.17], "Ga10": [6.45, 10.16, 4.36], "Ga14": [3.81, 7.55, 3.02], "Ga15": [2.78, 10.79, 2.97], "In28": [0.63, 7.67, 3.75], "O32": [8.29, 6.1, 9.32], "O34": [0.39, 6.3, 2.04], "O37": [1.31, 8.19, 10.18], "O43": [3.01, 6.29, 4.09], "O47": [1.79, 1.27, 2.49], "O48": [6.54, 8.8, 5.55], "O51": [8.1, 11.06, 4.75], "O52": [1.18, -0.11, -0.22], "O55": [9.45, 8.68, 4.33], "O61": [4.16, 7.44, 6.61], "O62": [3.73, 9.2, 3.78], "O64": [3.49, 7.12, 1.26], "O65": [7.0, 10.75, 10.23], "O70": [10.35, 9.27, 1.78], "O78": [6.48, 8.17, 11.18], "O80": [9.38, 9.86, 7.4], "O82": [7.21, 9.72, 2.69], "O83": [9.37, 8.72, 10.3], "Zn90": [2.62, 8.67, 0.24], "Zn94": [2.95, 9.49, 5.6], "Zn95": [8.47, 9.16, 5.92], "Zn100": [2.14, 5.7, 1.3], "P105": [1.32, 9.25, 2.04]}}, {"charge": "0", "unpaired_electrons": 1, "carriers": "on or beside the defect", "formation_energy_in_r2scan_ev": 5.41, "bonds_of_the_added_P": "Ga at 2.23, Zn at 2.28, In at 2.45 Å", "atoms_with_most_spin": [{"atom": "P105", "spin": 0.66}], "unpaired_electrons_tried_in_either_method": [1], "starts": {"HSE06": 1, "r²SCAN": 13}, "largest_force_ev_per_angstrom": 0.023, "relaxed_positions_of_atoms_that_moved_over_0.15_angstrom": {"Ga14": [3.88, 7.68, 3.0], "Ga15": [2.97, 10.98, 3.04], "In28": [0.52, 7.8, 3.74], "O35": [2.56, 11.4, 4.84], "O43": [3.28, 6.42, 4.23], "O47": [1.86, 1.31, 2.49], "O48": [6.51, 8.68, 5.5], "O52": [1.13, -0.17, -0.18], "O55": [9.34, 8.67, 4.08], "O61": [4.08, 7.48, 6.71], "O62": [4.18, 9.27, 3.99], "O64": [3.54, 7.16, 1.26], "O71": [4.44, 11.31, 2.04], "O77": [5.48, 4.79, 4.44], "O88": [7.87, 5.5, 4.78], "Zn90": [2.6, 8.7, 0.21], "Zn93": [3.69, 4.2, 3.87], "Zn94": [2.93, 9.53, 5.64], "Zn95": [8.41, 9.23, 5.69], "Zn99": [5.6, 1.33, 3.02], "Zn102": [3.0, 2.67, 1.54], "P105": [1.75, 9.3, 2.24]}}, {"charge": "−1", "unpaired_electrons": 0, "lowest_of_the_charges_tried_at_fermi_levels": "above 2.32 eV", "formation_energy_in_r2scan_ev": 6.44, "correction_included_in_hse06_ev": 0.03, "bonds_of_the_added_P": "Ga at 2.20, Zn at 2.27, In at 2.40, Ga at 2.40 Å", "unpaired_electrons_tried_in_either_method": [0], "starts": {"HSE06": 1, "r²SCAN": 8}, "largest_force_ev_per_angstrom": 0.019, "relaxed_positions_of_atoms_that_moved_over_0.15_angstrom": {"Ga15": [3.02, 10.88, 3.12], "In18": [5.39, 6.94, 5.12], "In23": [4.72, 2.79, 8.97], "In28": [0.54, 7.8, 3.74], "O35": [2.58, 11.4, 4.89], "O43": [3.31, 6.42, 4.25], "O44": [5.38, 4.72, 9.26], "O47": [1.87, 1.26, 2.52], "O52": [1.12, -0.16, -0.21], "O55": [9.35, 8.65, 4.06], "O59": [5.62, 2.55, 7.0], "O61": [4.05, 7.54, 6.71], "O64": [3.55, 7.03, 1.19], "O68": [6.12, 4.87, 0.97], "O71": [4.44, 11.33, 2.07], "O77": [5.51, 4.82, 4.41], "O88": [7.94, 5.45, 4.77], "Zn90": [2.6, 8.64, 0.23], "Zn93": [3.7, 4.25, 3.85], "Zn97": [5.33, 6.48, 10.94], "Zn99": [5.6, 1.32, 3.06], "P105": [1.87, 9.19, 2.31]}}]}